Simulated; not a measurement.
{"formula": "Fr6Be8O11", "space_group": "P-1", "property": "relaxed structure and formation energy", "method": {"name": "r²SCAN", "program": "dft", "known_error": "On oxides and halides in our tests, it missed measured formation enthalpies by 0.07 eV per atom and volumes by 1% on average."}, "notes": ["The values with spin–orbit coupling rest on a further run, with no atom moved. All the others leave it out.", "The hull is built from a list of measured and predicted phases of these elements, in the same method. Most of those were relaxed by a learned potential and then loosely by DFT, which in a few left the potential's cell as it was.", "A label such as Fr1 counts that element's sites, in the structure's order.", "The formation energy is relative to bcc Fr (a calculated form, as the solid has never been made), hcp Be and O₂ molecules.", "Our list of phases has no other structure of this formula, so none was compared.", "Nearly all the compounds of Fr from which the hull is built are copies of like elements' compounds, so a missing competing phase is likelier than usual.", "Francium has no stable isotope, so this crystal is radioactive.", "The gap in r²SCAN is typically 20 to 30% too narrow, by our tests."], "values": {"formation_energy_eV_per_atom": -2.287, "energy_above_hull_meV_per_atom": 34, "band_gap_eV": 2.87, "gap_is_direct": false, "least_direct_gap_eV": 2.98, "density_g_per_cm3": 6.09, "volume_Å3_per_atom": 17.31, "magnetic_order": "none", "formation_energy_with_spin_orbit_eV_per_atom": -2.291, "band_gap_with_spin_orbit_eV": 2.87, "least_direct_gap_with_spin_orbit_eV": 2.99, "dimensions_of_bonding": 3, "is_polar": false, "nearest_neighbours_Å": {"Be–O": 1.5, "Fr–O": 2.88}, "neighbours": {"Fr1": "7 O at 2.97 to 3.69 Å and 8 Be at 3.42 to 3.82 Å [1 more O at 3.81 Å]", "Fr2": "7 O at 2.88 to 3.78 Å and 5 Be at 3.36 to 3.71 Å [1 more O at 4.15 Å]", "Fr3": "7 O at 2.98 to 3.58 Å and 5 Be at 3.38 to 3.58 Å [1 more O at 4.05 Å]", "Be1, Be3 and Be4": "3 O at 1.50 to 1.58 Å [distorted BeO₃ trigonal plane]", "Be2": "4 O at 1.62 to 1.72 Å [BeO₄ tetrahedron, angles 91 to 120°]", "O1": "2 Be at 1.58 Å (180° apart) and 4 Fr (2 at 3.00 and 2 at 3.05 Å)", "O2": "2 Be at 1.55 and 1.62 Å (123° apart) and 4 Fr (2 at 2.97 to 3.04 and 2 at 3.63 to 3.69 Å)", "O3": "2 Be at 1.54 and 1.57 Å (118° apart) and 6 Fr (2 at 2.98 to 3.14 and 4 at 3.58 to 3.78 Å)", "O4": "3 Be (1 at 1.55, 1 at 1.70 and 1 at 1.72 Å) and 3 Fr (1 at 3.13, 1 at 3.20 and 1 at 3.35 Å)", "O5": "2 Be at 1.50 and 1.58 Å (106° apart) and 4 Fr at 2.88 to 3.38 Å", "O6": "3 Be (1 at 1.56, 1 at 1.58 and 1 at 1.71 Å) and 2 Fr at 3.05 and 3.34 Å"}, "shortest_distances_of_other_pairs_Å": {"Be–Be": 2.01, "Fr–Fr": 3.68}, "lowest_mixture_of_other_formulas": [{"formula": "Fr2BeO2", "space_group": "P2_1/c", "share_of_atoms": 0.6, "formation_energy_eV_per_atom": -1.882, "structure_is_by_analogy": true}, {"formula": "BeO", "space_group": "P6_3mc", "share_of_atoms": 0.4, "formation_energy_eV_per_atom": -2.978, "structure_is_from": "the Materials Project"}], "energy_above_that_mixture_meV_per_atom": 34}, "structure": {"cell": {"a": 6.602, "b": 7.252, "c": 9.524, "alpha": 99.24, "beta": 104.83, "gamma": 93.15}, "sites": [["Fr", "2i", 0.0341, 0.7549, 0.4022], ["Fr", "2i", 0.2482, 0.3764, 0.0247], ["Fr", "2i", 0.2544, 0.8224, 0.8052], ["Be", "2i", 0.1734, 0.9706, 0.1415], ["Be", "2i", 0.4144, 0.1091, 0.4284], ["Be", "2i", 0.4892, 0.7871, 0.2666], ["Be", "2i", 0.4705, 0.4716, 0.5931], ["O", "1a", 0, 0, 0], ["O", "2i", 0.1963, 0.0828, 0.2981], ["O", "2i", 0.3245, 0.8141, 0.1259], ["O", "2i", 0.4172, 0.054, 0.5982], ["O", "2i", 0.4306, 0.4134, 0.7286], ["O", "2i", 0.4789, 0.6634, 0.5388]], "relaxed_in": "r²SCAN", "before_relaxation": {"source": "a guess, made by putting other elements into another crystal's structure, with its cell estimated from like compounds, by learned potentials and a fit to DFT's volumes", "space_group": "P-1", "cell": {"a": 6.404, "b": 7.341, "c": 9.554, "alpha": 99.54, "beta": 103.53, "gamma": 96.08}, "sites": [["Fr", "2i", 0.0237, 0.7576, 0.4159], ["Fr", "2i", 0.236, 0.3727, 0.0039], ["Fr", "2i", 0.2719, 0.8219, 0.8093], ["Be", "2i", 0.1668, 0.9697, 0.1421], ["Be", "2i", 0.4132, 0.1078, 0.4304], ["Be", "2i", 0.4772, 0.7834, 0.2602], ["Be", "2i", 0.4859, 0.4755, 0.5996], ["O", "1a", 0, 0, 0], ["O", "2i", 0.1859, 0.0762, 0.3012], ["O", "2i", 0.3131, 0.811, 0.1205], ["O", "2i", 0.4205, 0.0553, 0.6023], ["O", "2i", 0.4491, 0.4175, 0.7386], ["O", "2i", 0.4735, 0.6617, 0.5378]]}}, "notes_on_the_results": {"notes": ["DFT reaches this structure both by itself and after a learned potential has taken the relaxation's first steps. No distortion of lower symmetry was looked for, except any that an order of spins or orbitals brings, so the crystal may be unstable against one.", "Through its 3 to 4 O, each Be shares an edge with 0 to 1 Be, and corners with 3 to 5 Be (Be–O–Be 106 to 180°). That count leaves out Fr.", "The relaxed crystal is itself among the listed phases, one built by analogy with a form of Na₆Be₈O₁₁.", "No moments survive from a start with parallel spins.", "The band gap is indirect, from the zone-boundary point k = (0.5, 0.5, −0.5) to Γ. The least direct gap lies at Γ. Here k is in the reciprocal axes of the conventional cell."]}, "run_times": {"relaxation_and_ground_state": ["The learned potential PET-MAD, first guess at the structure, which DFT may not use (25 atoms): 8 s on 4 vCPUs (AMD EPYC).", "r²SCAN single point, 3 runs (25 atoms): from 14 s to 23 s (both of those: 24 k-points, spin-polarised) on 16 vCPUs, summing to 59 s.", "r²SCAN single point (25 atoms, 18 k-points): 41 s on 4 vCPUs (Intel Xeon).", "r²SCAN relaxation, 2 runs (25 atoms): 1.7 min (18 k-points, 10 steps) and 2.5 min (24 k-points, 14 steps) on 16 vCPUs (Intel Xeon).", "r²SCAN single point with band energies, 2 runs (25 atoms, 24 k-points): 23 s (bands at 29 k-points) and 31 s (bands at 106 k-points) on 16 vCPUs (Intel Xeon).", "r²SCAN+SOC single point with band energies (25 atoms, 18 k-points, bands at 14 k-points): 59 s on 16 vCPUs (AMD EPYC).", "Together these used 1.9 vCPU-hours."]}}